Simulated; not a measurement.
{"formula": "Ca2MgNi9", "space_group": "R-3m", "property": "magnetic ground state among collinear orders", "method": {"name": "r²SCAN", "program": "dft", "known_error": "On metals of V to Ni other than oxides and halides in our tests, it told rightly whether a magnet has a net moment or is an antiferromagnet in 82 of 96, made strong magnets' net moments 14% too large on average, and gave moments to 13 of 22 that have no magnetic order. Its competing phases and elements may have used any of our builds. Put on one zero, their energies agreed within 0.13 meV per atom in nine of ten, but about one magnetic run in fifty ended in another state."}, "notes": ["The moments are spins alone, and a site's is that within a sphere whose radius is about 0.4 of its atom's shortest bond.", "A label such as Ni1 counts that element's sites, in the structure's order.", "Moments that are too large can reverse the polarisation's sign, as they do in iron.", "In our tests r²SCAN made most magnetic metals' net moments too large, a few by over half. A weak moment can be several times too large, and even a large one may not be real."], "caution": "Some of these results are doubtful; see the notes after them.", "values": {"magnetic_order": "ferromagnetic", "kind_of_order_is_decided_in_this_method": false, "net_moment_μB_per_formula_unit": 3.49, "magnetisation_T": 0.25, "site_moments_μB": {"Ca": -0.05, "Ni1": 0.3, "Ni2": 0.53, "Ni3": 0.48}, "spin_polarisation_at_fermi_level_percent": -51, "list_of_orders": [{"order": "parallel spins", "energy_meV_per_magnetic_atom": 0}, {"order": "spins opposed in none of the Ni2–Ni3 pairs at 2.37 Å, none at 2.39 Å, none of the Ni3–Ni3 pairs at 3.84 Å and all at 4.43 Å (0.5 μB on only 8/9 of the Ni)", "energy_meV_per_magnetic_atom": 2.3}, {"order": "spins opposed in all of the Ni3–Ni3 pairs at 3.84 Å and none at 4.43 Å (0.4 μB on only 7/9 of the Ni)", "energy_meV_per_magnetic_atom": 15.1}]}, "structure": {"cell": {"a": 4.857, "c": 24.135}, "sites": [["Ca", "6c", 0, 0, 0.1385], ["Mg", "3a", 0, 0, 0], ["Ni", "3b", 0, 0, 0.5], ["Ni", "6c", 0, 0, 0.3325], ["Ni", "18h", 0.1658, 0.8342, 0.4129]], "relaxed_in": "r²SCAN", "starting_structure": "a calculated one from the Open Quantum Materials Database"}, "ground_state": {"method": "r²SCAN", "program": "dft", "energy_above_hull_meV_per_atom": 56}, "notes_on_the_results": {"notes": ["By their coarse meshes of k-points, the list's energies can be several meV off.", "The polarisation is averaged over about 0.1 eV, and is negative since it favours the minority spin.", "The magnetic order is undecided, since the lowest states are too close to rank with confidence. One of them has opposed spins and no net moment, and the values are for another.", "This is the lowest state found from 14 collinear starts. The list's distances and energies, per Ni, are from rougher runs with fewer k-points, on the structure relaxed from parallel spins. With the full k-points, and relaxed only where that promised a gain, the best other state lies 2.6 meV per Ni higher. The list leaves out further states, from +17.5 up."]}}